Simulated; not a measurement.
{"formula": "Ba2SnOF6", "space_group": "Cc", "property": "large polarons", "method": {"name": "r²SCAN, by Fröhlich's model and Feynman's solution of it, from the band masses, the Born charges and the vibrations at Γ", "program": "dft", "known_error": "In our tests on six simple semiconductors and halides, the electrons' coupling lay within 20% of the value that follows from measurements in five (listed by Devreese, arXiv:cond-mat/0004497) and was half of it in CuCl (whose measured phonon we took from memory), and holes, edges of d or f bands and compounds of Pb, Bi or Po weren't tested."}, "notes": ["Spin–orbit coupling is left out. Where an edge is made of the levels of Sn, other than s levels, it can change that carrier's mass severalfold, and the other values change with the mass.", "Masses are in electron masses, at the polar phonons' energy from each band edge, and α is the Fröhlich coupling. The model leaves out short-range forces, which can trap a carrier whatever its α.", "Here k is in the reciprocal vectors of the cell that is given.", "The remaining notes are on the crystal's structure and ground state.", "The gap of a halide in r²SCAN is typically 25 to 35% too narrow, by our tests."], "caution": "Some of these results are doubtful; see the notes after them.", "values": {"electron_frohlich_coupling": 4.75, "electron_polaron_binding_meV": 200, "electron_polaron_mass_m_e": 2.4, "hole_frohlich_coupling": 13.7, "hole_polaron_binding_meV": null, "hole_polaron_mass_m_e": null, "mean_longitudinal_polar_phonon_meV": 39}, "structure": {"cell": {"a": 11.584, "b": 9.526, "c": 7.206, "beta": 126.39}, "sites": [["Ba", "4a", 0, 0.1172, 0], ["Ba", "4a", 0.2077, 0.3252, 0.6569], ["Sn", "4a", 0.3835, 0.0018, 0.5587], ["O", "4a", 0.3818, 0.0805, 0.8071], ["F", "4a", 0.0113, 0.1416, 0.379], ["F", "4a", 0.0715, 0.4003, 0.1879], ["F", "4a", 0.1883, 0.0905, 0.8976], ["F", "4a", 0.2838, 0.1834, 0.3826], ["F", "4a", 0.3218, 0.4603, 0.0492], ["F", "4a", 0.4918, 0.1723, 0.2355]], "relaxed_in": "r²SCAN", "starting_structure": "a guess, made by putting other elements into another crystal's structure, and relaxing or resizing it with learned potentials"}, "ground_state": {"method": "r²SCAN", "program": "dft", "energy_above_hull_meV_per_atom": 4, "magnetic_order": "none"}, "notes_on_the_results": {"notes": ["ε∞ is 2.52 and ε₀ is 10.1, and 1/ε∞ − 1/ε₀, as a mean over directions, is 0.298. The longitudinal polar modes that screen most lie between 20 and 65 meV. One mean stands for them only roughly.", "Electrons, at Γ: the conductivity mass is 0.68, and α uses ⟨√m⟩² = 0.69. Summed over the polar modes, α is 4.75, and with a mean phonon of 39 meV the length √(ħ/2mω) is 11.9 Å. The polaron is bound by 200 meV, and its mass is 2.4.", "Holes, at the zone-boundary point k = (0, 1, 0): the conductivity mass is 5.4, and α uses ⟨√m⟩² = 5.8. Summed over the polar modes, α is 13.75, and with a mean phonon of 39 meV the length √(ħ/2mω) is 4.1 Å. The polaron is bound by 896 meV, and its mass is 3700. The polaron's binding and mass count as no value, since so strongly coupled a carrier may well trap itself and hop, which a large polaron's model doesn't describe."]}, "run_times": {"this_property": ["r²SCAN DFPT Γ-point phonons, permittivity and Born charges with their ground state (20 atoms, 32 k-points, further k-points of its own for the field's response): 51 s on 16 vCPUs (AMD EPYC).", "r²SCAN single point with band energies, 2 runs (20 atoms, 32 k-points, bands at 105 k-points): 38 to 39 s each on 16 vCPUs (Intel Xeon).", "Together these used 34 vCPU-minutes."]}}